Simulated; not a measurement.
{"formula": "UBe13", "space_group": "Fm-3c", "property": "optical response and colour of a metal", "method": {"name": "r²SCAN", "program": "dft", "known_error": "In our tests on 21 metals, its reflectance near 633 nm missed the measured one by 4 percentage points in the median, but by 19 to 28 in copper, TiN and AuAl₂, and in an earlier test by 38 in VN."}, "notes": ["The spectrum is that of independent particles, without local fields or spin–orbit coupling. The free electrons' damping isn't calculated, but taken as 0.1 eV. The transitions between bands are smeared by 0.1 eV, and their lifetimes, which would smooth peaks and dips, are left out.", "A reflectance is a flat surface's at normal incidence, and the colour is that of its mirror reflection in daylight. They and ε are means over polarisations. The film is free-standing and has that mean ε, and the sunlight is AM1.5G. The sphere is far smaller than the wavelength, and a value for a range is a mean over photon energy.", "These are the figures of the magnetic order that is given, and can change much with that order. The plasma energy and colour can be far off if the moments are false. Correlation, which makes the electrons of a narrow f band heavier, is left out, so the real plasma energies are probably lower. r²SCAN misplaces the f levels of uranium, so the transitions from or to them are unreliable.", "The lowest plasmon is taken as the first energy at which ε₁ rises through zero with an ε₂ under 2, or under 5 if that zero is sharp. The strongest peak of energy loss can lie far higher. Over 8 eV ε₁ often grazes zero, so the plasmon can be many eV wide, and another zero could have counted. Its energy hasn't been tested against measurement.", "The remaining notes are on the crystal's structure and ground state.", "A partly filled 5f shell has several states in r²SCAN, and a calculation can end in one that is up to 0.1 eV per atom above the lowest, with another gap and another ranking of the magnetic orders. In our tests, r²SCAN's volumes for metals with moments on uranium ran from 4% too small to 7% too large.", "DFT can miss strong correlation in the 5f bands of uranium, so the real states at the Fermi level may be quite different.", "r²SCAN can give a metal moments that are too large, or that the real one lacks, and can choose the wrong order."], "caution": "The crystal's structure or ground state is in some doubt; see the notes after the results.", "values": {"unscreened_plasma_energy_of_free_electrons_eV": 2.31, "lowest_plasmon_eV": 17.58, "interband_onset_eV": null, "reflectance_percent": {"450 nm": 48, "550 nm": 47, "633 nm": 48, "650 nm": 49}, "permittivity_at_633_nm": {"ε1": 2.7, "ε2": 17}, "interband_ε2": {"0.5 eV": 131, "0.75 eV": 59, "1 eV": 24, "1.25 eV": 21, "1.5 eV": 15, "2 eV": 17, "3 eV": 16, "5 eV": 11}, "colour_CIELAB": {"L*": 74, "a*": 1, "b*": 0, "C*": 1}, "sunlight_absorbed_by_an_opaque_piece_percent": 43, "daylight_through_a_10_nm_film_percent": 27, "absorption_of_a_small_sphere_in_water_um2_per_um3": {"400 to 700 nm": 14, "700 to 1350 nm": 7.2}, "mean_interband_ε2_from_800_to_2500_nm": 42}, "measured": ["Measured: plasma energy 5.9 eV (free-carrier plasma energy, reflectivity)."], "structure": {"cell": {"a": 10.227}, "sites": [["U", "8a", 0.25, 0.25, 0.25], ["Be", "8b", 0, 0, 0], ["Be", "96i", 0, 0.1146, 0.1763]], "relaxed_in": "r²SCAN", "starting_structure": "a measured one from the Crystallography Open Database"}, "ground_state": {"method": "r²SCAN", "program": "dft", "energy_above_hull_meV_per_atom": 0, "magnetic_order": "antiferromagnetic"}, "notes_on_the_results": {"notes": ["The mean ε₁ first rises through zero at 1.57 eV, but with an ε₂ of 15 that is too damped to count as a plasmon. The lowest zero that is sharp, or has little loss, is the plasmon at 17.58 eV.", "The mean ε₂ of the transitions between bands is already over 1 at 0.3 eV, the lowest energy that is looked at, so no onset is given. A clear window, in which it stays under 1 just above the plasmon, is looked for only where the plasmon lies under 5 eV.", "The absorption of a small sphere of it in water has no strong, clear peak between 0.5 and 5 eV, but rises to 48 μm² per μm³ by 5 eV. The sphere's plasmon needs ε₁ near −3.5 and a small ε₂.", "The remaining notes are on the crystal's structure and ground state.", "The ground state's moments on uranium are the spins alone, without the orbital moments that spin–orbit coupling brings. The real moments on uranium, and their order, may be quite different, and in many such metals they vanish."]}, "run_times": {"this_property": ["r²SCAN single point with independent-particle optics (28 atoms, 7×7×7 k-mesh, 116 empty bands, spin-polarised): 4.3 min on 16 vCPUs (AMD EPYC)."]}}